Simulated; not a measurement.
{"formula": "C6H6BrCdNO3", "space_group": "P-1", "property": "relaxed structure and formation energy", "method": {"name": "r²SCAN+rVV10", "program": "dft", "known_error": "On molecular and organic crystals with hydrogen in our tests, none with a Hubbard U, it put 14 formation energies 0.1 eV per atom below their measured enthalpies, and made volumes 5% too small, on average. Its competing phases and elements may have used any of our builds. Put on one zero, their energies agreed within 0.13 meV per atom in nine of ten, but about one magnetic run in fifty ended in another state."}, "notes": ["The hull is built from a list of measured and predicted phases of these elements, in the same method. Most of those were relaxed by a learned potential and then loosely by DFT, which in a few left the potential's cell as it was.", "The formation energy leaves out zero-point energy, which matters with so much hydrogen.", "An organic compound can lie far above the hull and still keep, since its bonds change only over high barriers.", "The groups are judged by their atoms' distances, and leave out bonds to metals.", "A label such as H1 counts that element's sites, in the structure's order.", "The formation energy is relative to N₂ molecules, H₂ molecules, hcp Cd, graphite, O₂ molecules and solid Br₂.", "Our list of phases has no other structure of this formula, so none was compared.", "The gap in r²SCAN+rVV10 is typically 20 to 30% too narrow, by our tests."], "structure": {"cell": {"a": 6.941, "b": 7.99, "c": 8.8, "alpha": 74.05, "beta": 92.03, "gamma": 66.51}, "sites": [["N", "2i", 0.2125, 0.1603, 0.2018], ["H", "2i", 0.1431, 0.2978, 0.3734], ["H", "2i", 0.2928, 0.5952, 0.9436], ["H", "2i", 0.2815, 0.0433, 0.0181], ["H", "2i", 0.3422, 0.3168, 0.8429], ["H", "2i", 0.3486, 0.3775, 0.5287], ["H", "2i", 0.3696, 0.1705, 0.621], ["Cd", "2i", 0.1941, 0.8911, 0.3633], ["C", "2i", 0.1905, 0.306, 0.2564], ["C", "2i", 0.2028, 0.6204, 0.235], ["C", "2i", 0.2215, 0.4637, 0.168], ["C", "2i", 0.267, 0.1652, 0.0565], ["C", "2i", 0.2734, 0.4707, 0.0158], ["C", "2i", 0.2989, 0.3181, 0.9599], ["O", "2i", 0.1876, 0.7769, 0.1428], ["O", "2i", 0.2055, 0.589, 0.3859], ["O", "2i", 0.4346, 0.2587, 0.618], ["Br", "2i", 0.2427, 0.9253, 0.6582]], "relaxed_in": "r²SCAN+rVV10", "before_relaxation": {"source": "a measured one from the Crystallography Open Database", "space_group": "P-1", "cell": {"a": 7.046, "b": 7.994, "c": 9.1, "alpha": 73.19, "beta": 89, "gamma": 65.26}, "sites": [["N", "2i", 0.2178, 0.1636, 0.209], ["H", "2i", 0.16, 0.29, 0.365], ["H", "2i", 0.275, 0.59, 0.96], ["H", "2i", 0.28, 0.075, 0.025], ["H", "2i", 0.315, 0.325, 0.87], ["H", "2i", 0.34, 0.38, 0.57], ["H", "2i", 0.375, 0.17, 0.625], ["Cd", "2i", 0.1993, 0.8932, 0.3653], ["C", "2i", 0.1975, 0.3089, 0.2632], ["C", "2i", 0.2071, 0.6237, 0.2428], ["C", "2i", 0.2229, 0.4703, 0.1755], ["C", "2i", 0.2642, 0.176, 0.0643], ["C", "2i", 0.2689, 0.4817, 0.0252], ["C", "2i", 0.2908, 0.3327, 0.9694], ["O", "2i", 0.1943, 0.7802, 0.1549], ["O", "2i", 0.2108, 0.5908, 0.3886], ["O", "2i", 0.4288, 0.2561, 0.6251], ["Br", "2i", 0.2361, 0.9179, 0.6487]]}}, "values": {"formation_energy_eV_per_atom": -0.51, "energy_above_hull_meV_per_atom": 164, "cohesive_energy_eV_per_atom": 4.76, "band_gap_eV": 3.68, "gap_is_direct": true, "least_direct_gap_eV": 3.68, "density_g_per_cm3": 2.6, "volume_Å3_per_atom": 11.79, "magnetic_order": "none", "covalent_groups_of_non_metals_per_formula_unit": {"C6H4NO2": 1, "H2O": 1}, "dimensions_of_bonding": 1, "is_polar": false, "nearest_neighbours_Å": {"H–O": 0.97, "H–C": 1.08, "C–O": 1.25, "N–C": 1.33, "C–C": 1.39, "N–Cd": 2.28, "H–Br": 2.4}, "neighbours": {"N": "2 C at 1.33 and 1.34 Å (119° apart) and 1 Cd at 2.28 Å", "H1, H2, H3 and H4": "1 C at 1.08 to 1.09 Å", "H5": "1 O at 0.99 Å, facing 1 O at 1.68 Å (O–H···O 175°)", "H6": "1 O at 0.97 Å, facing 1 Br at 2.40 Å (O–H···Br 173°)", "Cd": "1 N at 2.28 Å, 3 O (1 at 2.34, 1 at 2.35 and 1 at 2.37 Å) and 2 Br at 2.71 and 2.76 Å [CdNO₃Br₂ octahedron, angles 56 to 110°]", "C1 and C4": "1 H at 1.09 Å, 1 N at 1.33 to 1.34 Å and 1 C at 1.39 Å (N–C–C 122°)", "C2": "2 O at 1.25 and 1.28 Å (122° apart) and 1 C at 1.49 Å", "C3": "3 C (2 at 1.39 and 1 at 1.49 Å)", "C5 and C6": "1 H at 1.08 Å and 2 C at 1.39 Å (C–C–C 119°)", "O1 and O2": "1 C at 1.25 to 1.28 Å and 1 Cd at 2.34 to 2.37 Å (C–O–Cd 90 to 91°)", "O3": "2 H at 0.97 and 0.99 Å (107° apart) and 1 Cd at 2.35 Å", "Br": "1 H at 2.40 Å (bonded to another atom) and 2 Cd at 2.71 and 2.76 Å (Cd–Br–Cd 91°)"}, "shortest_distances_of_other_pairs_Å": {"Cd–C": 2.68, "Cd–Cd": 3.89}, "lowest_mixture_of_other_formulas": [{"formula": "Cd(NH3)2Br2", "space_group": "C2/m", "share_of_atoms": 0.306, "formation_energy_eV_per_atom": -0.63, "structure_is_by_analogy": true}, {"formula": "C", "share_of_atoms": 0.306}, {"formula": "H2O", "space_group": "R-3", "share_of_atoms": 0.25, "formation_energy_eV_per_atom": -1.067, "structure_is_from": "the Materials Project"}, {"formula": "CdCO3", "space_group": "R-3c", "share_of_atoms": 0.139, "formation_energy_eV_per_atom": -1.547, "structure_is_from": "the Materials Project"}], "energy_above_that_mixture_meV_per_atom": 164}, "measured": ["Measured at 296 K: a = 7.046 Å, b = 7.994 Å, c = 9.100 Å, α = 73.19°, β = 89.00° and γ = 65.26° (Zhang et al., Acta Crystallographica C, 1996; COD 2004569). The relaxed volume is 4.1% smaller. In the measured cell, the relaxed fractional coordinates put every atom but H within 0.16 Å of its measured place, and every H within 0.39 Å. A measured place of H is often rough, above all where it was found with X-rays, which hardly see H and put it too near the atom that it is bonded to.", "Measured: volume 12.29 Å³/atom (296 K, diffraction)."], "notes_on_the_results": {"notes": ["DFT reaches this structure both by itself and after a learned potential has taken the relaxation's first steps. No distortion of lower symmetry was looked for, except any that an order of spins or orbitals brings, so the crystal may be unstable against one.", "Through its 1 N, 3 O and 2 Br, Cd shares an edge with 1 Cd. That count leaves out C.", "The strongest bonds, judged by their lengths, form chains, and the shortest contact between those is H–O at 1.68 Å. Between atoms other than H it is O–O at 2.67 Å.", "The relaxed crystal is itself among the listed phases, and the Materials Project or the COD lists a sample in its space group.", "No moments survive from a start with parallel spins.", "The band gap is direct, at the zone-boundary point k = (0, 0, 0.5). Here k is in the reciprocal axes of the conventional cell."]}, "run_times": {"relaxation_and_ground_state": ["The learned potential PET-MAD, first guess at the structure, which DFT may not use (36 atoms): 27 s on 4 vCPUs (AMD EPYC).", "r²SCAN+rVV10 single point, 2 runs (36 atoms, 24 k-points, spin-polarised): 12 to 14 s each on 16 vCPUs (AMD EPYC).", "r²SCAN+rVV10 relaxation, 5 runs (36 atoms): from 9 s (24 k-points, 2 steps) to 35 s (24 k-points, 14 steps) on 16 vCPUs, summing to 2.1 min.", "r²SCAN+rVV10 single point with band energies, 2 runs (36 atoms, 24 k-points): 8 s (bands at 7 k-points) and 17 s (bands at 106 k-points) on 16 vCPUs (AMD EPYC).", "Together these used 48 vCPU-minutes."]}}